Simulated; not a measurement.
{"formula": "Mn2CrO5", "space_group": "P2/c", "property": "relaxed structure and formation energy", "method": {"name": "r²SCAN+U (U = 1.7 eV on Mn and 1 eV on Cr)", "program": "dft", "known_error": "On oxides and halides with a U in our tests, it missed measured formation enthalpies by 0.03 eV per atom and volumes by 1% on average. Its competing phases and elements may have used any of our builds. Put on one zero, their energies agreed within 0.13 meV per atom in nine of ten, but about one magnetic run in fifty ended in another state."}, "notes": ["A learned potential took the relaxation's first steps, and DFT finished it. No distortion of lower symmetry was looked for, except any that an order of spins or orbitals brings, so the crystal may be unstable against one.", "The hull is built from a list of measured and predicted phases of these elements, in the same method. Most of those were relaxed by a learned potential and then loosely by DFT, which in a few left the potential's cell as it was.", "The energies of the metals with a U, and of O₂, F₂ and Cl₂, each have a shift that is fitted to measured formation enthalpies.", "A label such as Mn1 counts that element's sites, in the structure's order.", "The formation energy is relative to Mn's fitted energy, Cr's fitted energy and O₂'s fitted energy.", "In our tests on oxides, the gap in r²SCAN with a U missed measured ones by 0.5 eV on average, and was about as often too wide as too narrow.", "r²SCAN+U can choose the wrong magnetic order, or give one to a crystal that really has none."], "caution": "Some of these results are doubtful; see the notes after them.", "values": {"formation_energy_eV_per_atom": -2.028, "energy_above_hull_meV_per_atom": 42, "band_gap_eV": 0.44, "gap_is_direct": false, "least_direct_gap_eV": 0.58, "density_g_per_cm3": 5.02, "volume_Å3_per_atom": 9.99, "magnetic_order": "ferromagnetic", "kind_of_order_is_decided_in_this_method": true, "net_moment_μB_per_formula_unit": 10.0, "dimensions_of_bonding": 3, "is_polar": false, "nearest_neighbours_Å": {"Mn–O": 1.82, "Cr–O": 1.94}, "neighbours": {"Mn1": "6 O (5 at 1.87 to 2.06 and 1 at 2.34 Å) [MnO₆ octahedron, uneven bonds, angles 72 to 111°]", "Mn2": "6 O at 1.82 to 2.03 Å [MnO₆ octahedron, uneven bonds, angles 80 to 101°]", "Cr": "6 O at 1.94 to 2.02 Å [CrO₆ octahedron, angles 82 to 98°]", "O1 and O2": "2 Mn at 2.01 to 2.03 Å and 2 Cr at 2.00 to 2.02 Å", "O3": "3 Mn (1 at 1.89, 1 at 1.95 and 1 at 2.34 Å) and 1 Cr at 1.97 Å", "O4 and O5": "2 Mn at 1.82 to 1.97 Å and 1 Cr at 1.94 to 2.00 Å", "O6": "3 Mn (1 at 1.95, 1 at 2.01 and 1 at 2.06 Å) and 1 Cr at 1.98 Å"}, "shortest_distances_of_other_pairs_Å": {"Mn–Mn": 2.66, "Mn–Cr": 2.89, "Cr–Cr": 3.48}, "lowest_mixture_of_other_formulas": [{"formula": "Mn3CrO6", "space_group": "Ia-3", "share_of_atoms": 0.417, "formation_energy_eV_per_atom": -2.129, "structure_is_from": "our own calculations"}, {"formula": "MnO2", "space_group": "P4_2/mnm", "share_of_atoms": 0.375, "formation_energy_eV_per_atom": -1.836, "structure_is_from": "the Materials Project"}, {"formula": "Cr2O3", "space_group": "R-3c", "share_of_atoms": 0.208, "formation_energy_eV_per_atom": -2.375, "structure_is_from": "the Materials Project"}], "energy_above_that_mixture_meV_per_atom": 42}, "structure": {"cell": {"a": 6.985, "b": 4.961, "c": 9.827, "beta": 110.12}, "sites": [["Mn", "4g", 0.1504, 0.2308, 0.3867], ["Mn", "4g", 0.3388, 0.2359, 0.1282], ["Cr", "4g", 0.2528, 0.2719, 0.7538], ["O", "2e", 0, 0.524, 0.25], ["O", "2f", 0.5, 0.9273, 0.25], ["O", "4g", 0.1159, 0.0597, 0.1576], ["O", "4g", 0.2214, 0.4372, 0.5688], ["O", "4g", 0.2883, 0.096, 0.9441], ["O", "4g", 0.3861, 0.3794, 0.328]], "relaxed_in": "r²SCAN+U (U = 1.7 eV on Mn and 1 eV on Cr)", "before_relaxation": {"source": "a calculated one from the Open Quantum Materials Database", "space_group": "C2/c", "cell": {"a": 9.886, "b": 5.028, "c": 7.1, "beta": 111.7}, "sites": [["Mn", "8f", 0.128, 0.4945, 0.2183], ["Cr", "4a", 0, 0, 0], ["O", "4e", 0, 0.7993, 0.25], ["O", "8f", 0.0792, 0.3401, 0.4439], ["O", "8f", 0.1914, 0.165, 0.1519]]}}, "notes_on_the_results": {"notes": ["The crystal's relaxation began in space group C2/c with 16 atoms in the primitive cell, and didn't keep that symmetry.", "Through its 6 O, each Mn shares a face with 1 Mn, edges with 1 Mn and 2 Cr, and corners with 4 Mn (Mn–O–Mn 122 to 134°) and 3 Cr. Through its 6 O, Cr shares edges with 4 Mn, and corners with 6 Mn and 2 Cr (Cr–O–Cr 120 to 121°).", "Another structure of this formula, one from OQMD in space group C2/c, lies 11 meV per atom above the crystal.", "The gap depends on the magnetic order: on the k-points of the final runs in r²SCAN+U, an order with opposed spins at +10.2 meV per Mn or Cr atom has a gap about 0.5 eV wider than the given order's.", "Occupations of the d shells' natural orbitals, out of 1 for each spin, with U = 1 eV on Cr and 1.7 eV on Mn: Mn2, majority 0.99 × 3, 0.56, 0.54 and minority 0.29, 0.27, 0.13, 0.11, 0.10; Mn1, majority 0.99 × 3, 0.95, 0.51 and minority 0.22, 0.15, 0.08, 0.07 × 2; Cr, majority 0.97, 0.96 × 2, 0.34, 0.32 and minority 0.24, 0.23, 0.09 × 2, 0.07.", "The electrons with a U may settle in several states, and this is the lowest that a search found in this cell.", "The band gap is indirect, from the zone-boundary point k = (0.5, 0.5, 0) to a point near k = (0, 0.19, 0). Both edges of the gap belong to the majority spin. The least direct gap within one spin lies at a point near k = (0, 0.05, 0). Here k is in the reciprocal axes of the conventional cell."]}, "run_times": {"relaxation_and_ground_state": ["The learned potential PET-OMat, first guess at the structure, which DFT may not use (16 atoms): 10 s on 4 vCPUs (AMD EPYC).", "r²SCAN+U single point, 6 runs (16 atoms, 60 k-points, spin-polarised): 12 to 17 s each on 4 vCPUs (AMD EPYC), summing to 90 s.", "r²SCAN+U single point, 33 runs (spin-polarised): from 11 s (16 atoms, 200 k-points, light settings) to 6.5 min (64 atoms, 144 k-points) on 16 vCPUs (AMD EPYC), summing to 30 min.", "r²SCAN+U search for the lowest filling of the orbitals (16 atoms, 15 k-points, spin-polarised, light settings): 10 s on 4 vCPUs (AMD EPYC).", "r²SCAN+U search for the lowest filling of the orbitals (64 atoms, 6 k-points, spin-polarised, light settings): 34 s on 16 vCPUs (AMD EPYC).", "r²SCAN+U relaxation, 8 runs (spin-polarised): from 26 s (16 atoms, 240 k-points, 6 steps) to 5.2 min (64 atoms, 36 k-points, 10 steps) on 16 vCPUs (AMD EPYC), summing to 19 min.", "r²SCAN+U single point with band energies, 2 runs (32 atoms, 120 k-points, spin-polarised): 48 s (bands at 28 k-points) and 70 s (bands at 131 k-points) on 16 vCPUs (AMD EPYC).", "Together these used 14 vCPU-hours."]}}